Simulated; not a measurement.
{"subject": "Diffusion of one Rh adatom on bare cubic TaN(100), distorted", "series": ["Adatoms on bare cubic TaN(100), distorted, in which the adatom changes", "Rh adatoms on bare faces of compounds and semiconductors, in which the substrate changes"], "substrate": "The cell has Ta₄₈N₄₈ and one adatom, in 12.41 × 12.41 Å at 90°, and is 20.4 Å high. The slab was cut from the bulk crystal, with 3 atomic layers. The lowest is held at the bulk's places. The best arrangements from annealing with the learned potential PET-MAD-S were at most 0.01 eV lower in DFT. Its lattice constants are r²SCAN+rVV10's. Real cubic TaN has vacancies. This perfect, thin slab distorts, which in r²SCAN+rVV10 lifts one top N in four and lowers the energy by about 0.17 eV for each top Ta. That pattern is this cell's, not a measured one, and another functional or an adsorbate can change it. The clean slab was relaxed in each semilocal method, also from one random shake, which found nothing lower by over 0.02 eV.", "method": {"rev-vdW-DF2": "Plane-wave PAW in the DFT code, with a cutoff of 510 eV (the middle of a smooth one), 3 × 3 k-points centred on Γ, Gaussian smearing of 0.15 eV extrapolated to zero, and a dipole correction. Sites and saddles were run without spin, unless a test of each found a lower magnetic state. Each site and saddle is converged to 0.03 eV/Å on DFT's own forces, and each saddle's DFT curvature along its path is negative or nearly zero, unless a doubt says otherwise. Forces had an SCF tolerance of 1e-6 eV an atom, which is looser than the default. Each energy had the default, and the program's search for lower electronic states. In a magnetic slab that search keeps the order of the slab's moments.", "r²SCAN+rVV10": "Converged in the same way in the same cell, with a cutoff of 510 eV. rev-vdW-DF2's points didn't give its barriers, so it had a search of its own, from those paths.", "RPBE": "Converged in the same way in the same cell, with a cutoff of 510 eV. Its points began at rev-vdW-DF2's, and it had no search of its own for other sites or paths.", "search": "The learned potential PET-MAD-S v1.6.0, corrected to this case's 87 rev-vdW-DF2 points, proposed the structures. From 21 unlike places it found 6 sites and traced 14 paths between sites. Exchange with the surface's atoms isn't covered. Every energy here is DFT's, but which sites a saddle joins, and the stability of each point in other directions, rest on that corrected potential.", "left_out": "The energies have no zero-point or thermal part, and no spin–orbit coupling. The cell is neutral, and the surface has no defects but those named."}, "known_errors": ["Against 87 measured barriers on flat faces, mostly of metals, r²SCAN+rVV10's median error is 26% (0.08 eV), more often too high than too low, which misses our mark of 20%. Between cases that share an adatom or a substrate and differ by over 0.1 eV, it has the right order in 169 of 186 pairs, with a mean error of 47% of the mean difference. The measurements have errors too, and those of different laboratories sometimes differ severalfold. Only 9 of them aren't on metals (Ge(001), Si(001), TiO2(110), graphene), and there the median error is 31% (0.09 eV), or 26% in PBEsol.", "Against 26 measured adsorption energies of metal atoms, nearly all on metals, r²SCAN+rVV10's median error is 26% (0.53 eV; always guessing the measured median gives 15%), and it binds too strongly in 21. That misses our mark of 10%.", "A harder search from other starts, begun on another potential, was made for 19 random cases of this sort (4 slower ones, on the less symmetric faces above all, had not ended, and may do worse). It changed 1 of 18 barriers by over 0.03 eV (+0.12 eV), and 3 more had a value in only one of the searches. Rearranged structures are only met by chance, and it met one over 0.1 eV below the usual search's lowest in 4 of those cases. In one its lowest site was 0.1 eV (3%) lower.", "Thicker or wider slabs of this sort weren't tried with an adatom."], "meanings": "An adsorption energy is from the clean slab and the free atom, and is negative where the atom binds. A barrier for hopping is the highest saddle on the lowest route that was found from the adatom's lowest site to a copy of it, less that site's energy. A structure counts as rearranged, and not as a site, if an atom of the slab has left its place, or if the adatom lies over 2 Å below where it would touch the slab from above (by covalent radii).", "doubts": ["Some of these results are doubtful; see the notes after them."], "energies_eV": {"barrier for hopping, in the easiest direction": {"rev-vdW-DF2": 0.584, "RPBE": 0.506}, "barrier for hopping, in any other direction": {"rev-vdW-DF2": 0.707, "RPBE": 0.575}, "adsorption energy": {"rev-vdW-DF2": -4.842, "RPBE": -3.846}}, "not_found": ["r²SCAN+rVV10 has no barrier for hopping in the easiest direction, as its search ended with no route whose site and highest saddle it had both matched to converged ones.", "The adsorption energy isn't given in r²SCAN+rVV10, as atoms of this thin slab's middle layer have come off the held one."], "agreement_between_methods": ["The barrier for hopping spans 0.078 eV among these 2 methods, or 14% of their mean size.", "The adsorption energy spans 0.996 eV among these 2 methods, or 23% of their mean size.", "They agree on the sign of each energy that more than one of them gives."], "rates_per_second": {"about": "At 25, 100, 250 and 400 °C, for crossing one copy of that saddle from the site that its barrier counts from, by transition-state theory with no tunnelling or recrossing. Every method takes rev-vdW-DF2's prefactors, which treat the adatom alone, on a held slab, as a quantum harmonic oscillator. The prefactors haven't been checked against measurements, and an error of 0.1 eV in a barrier changes a rate 49-fold at 25 °C and 5.6-fold at 400 °C.", "hopping, in the easiest direction": {"prefactor": "2.5e12, 2.5e12, 2.5e12, 2.5e12 (from vibrations of 1.9, 2.5 and 6.6 THz at the site, and 2.3 and 5.5 THz across the saddle)", "rev-vdW-DF2": "3.4e2, 3.2e4, 5.9e6, 1.1e8", "RPBE": "7.0e3, 3.7e5, 3.3e7, 4.0e8", "fastest_over_slowest": "21, 11, 5.6, 3.8"}, "hopping, in any other direction": {"prefactor": "2.3e12, 2.3e12, 2.3e12, 2.3e12 (from vibrations of 1.9, 2.5 and 6.6 THz at the site, and 2.5 and 5.4 THz across the saddle)", "rev-vdW-DF2": "2.6e0, 6.6e2, 3.6e5, 1.2e7", "RPBE": "4.5e2, 4.0e4, 6.7e6, 1.1e8", "fastest_over_slowest": "1.7e2, 61, 19, 9.7"}}, "routes_in_rev-vdW-DF2": {"barrier for hopping, in the easiest direction": "On the corrected potential the route has 2 moves, of 3.2 and 3.2 Å, and advances by (0.0, 6.2) Å.", "barrier for hopping, in any other direction": "On the corrected potential the route has 9 moves, of 3.5, 0.7, 0.8, 2.3, 3.2, 2.3, 0.8, 0.7 and 2.5 Å, and advances by (-12.4, 6.2) Å."}, "sites_and_saddles_in_rev-vdW-DF2": {"lowest site": {"nearest_neighbours_A": "1 N at 1.98, 1 Ta at 2.62, 1 Ta at 2.63", "height_over_the_clean_slab's_outermost_atom_A": 1.36, "most_displaced_atom_of_the_slab": "N, by 0.27 Å", "adatom's_Bader_charge_e": -0.43, "adatom's_Hirshfeld_moment_muB": 0.0, "change_in_the_work_function_eV": 0.06, "atoms_around_the_adatom_A": "Rh 0.00 0.00 0.00; N 0.54 0.00 -1.90; Ta -1.27 1.51 -1.73; Ta -1.27 -1.51 -1.73; Ta 2.05 1.64 -1.83; Ta 2.05 -1.64 -1.83; N -2.85 0.00 -1.48; N 0.40 3.11 -1.71; N 0.40 -3.11 -1.71; N 3.50 0.00 -1.53; Ta 0.24 0.00 -4.02"}, "saddle of the hop in the easiest direction": {"energy_over_the_lowest_site_eV": 0.584, "nearest_neighbours_A": "2 Ta at 2.49", "height_over_the_clean_slab's_outermost_atom_A": 1.63, "most_displaced_atom_of_the_slab": "Ta, by 0.19 Å", "adatom's_Bader_charge_e": -0.53, "adatom's_Hirshfeld_moment_muB": 0.0, "change_in_the_work_function_eV": 0.16, "adatom's_rough_share_of_the_motion_along_the_path": 0.97, "atoms_around_the_adatom_A": "Rh 0.00 0.00 0.00; Ta -1.54 -0.01 -1.95; Ta 1.54 0.01 -1.96; N -0.01 1.69 -2.07; N 0.01 -1.69 -2.07; N -3.04 -1.57 -1.74; N 3.04 1.57 -1.74; N -3.12 1.53 -1.78; N 3.12 -1.53 -1.78; Ta -1.65 3.11 -2.13; Ta 1.65 -3.11 -2.13; Ta 1.63 3.18 -2.13; Ta -1.63 -3.18 -2.13"}, "saddle of the hop in another direction": {"energy_over_the_lowest_site_eV": 0.707, "nearest_neighbours_A": "1 N at 2.40, 1 N at 2.45, 2 Ta at 2.50", "height_over_the_clean_slab's_outermost_atom_A": 1.55, "most_displaced_atom_of_the_slab": "N, by 0.15 Å", "adatom's_Bader_charge_e": -0.35, "adatom's_Hirshfeld_moment_muB": 0.0, "change_in_the_work_function_eV": 0.1, "adatom's_rough_share_of_the_motion_along_the_path": 0.85, "atoms_around_the_adatom_A": "Rh 0.00 0.00 0.00; N 1.82 0.00 -1.56; N -1.53 0.00 -1.92; Ta 0.22 1.54 -1.95; Ta 0.22 -1.54 -1.95; N -1.38 3.10 -1.89; N -1.38 -3.10 -1.89; N 1.73 3.09 -1.68; N 1.73 -3.09 -1.68; Ta -3.05 1.57 -2.04; Ta -3.05 -1.57 -2.04; Ta 3.22 -1.51 -2.05; Ta 3.22 1.51 -2.05"}}, "in_the_other_searches": {"r²SCAN+rVV10": {"lowest site": {"nearest_neighbours_A": "1 N at 2.02, 1 Ta at 2.39, 1 Ta at 2.75", "size_of_the_adatom's_moment_muB": 0.52}}}, "clean_surface": {"work_function_eV": {"rev-vdW-DF2": 3.69, "r²SCAN+rVV10": 3.33, "RPBE": 3.24}, "top_layer's_d_band_centre_from_the_Fermi_level_eV": {"rev-vdW-DF2": {"Ta": 0.46}}, "largest_Hirshfeld_moment_of_an_atom_muB": {"rev-vdW-DF2": 0.0, "r²SCAN+rVV10": 0.34, "RPBE": 0.0}}, "free_atom": {"moment_muB": {"rev-vdW-DF2": 3.0, "r²SCAN+rVV10": 3.0, "RPBE": 3.0}}, "notes_on_the_results": {"doubts": ["A structure from another search, in which atoms of this thin slab's middle layer have come off the held one, lies 0.35 eV lower in RPBE. It isn't counted as a site.", "The search in r²SCAN+rVV10 stopped at its limit of paths or time, with rival routes untraced, so a barrier may be too high, and the direction that is called the easiest is only the easiest that was found.", "The search met a structure in which the atom has gone beneath the surface, or displaced or reacted with its atoms, and which is 1.25 eV lower in r²SCAN+rVV10. So any barriers are those of a metastable adatom, and the barrier to that structure, which wasn't calculated, may be lower.", "The clean slab is magnetic in r²SCAN+rVV10 (up to 0.34 μB on an atom), but not in rev-vdW-DF2 and RPBE. That magnetism may be an error of the functional, which its values then carry."]}, "run_times": ["r²SCAN+rVV10 relaxation of a clean slab (96 atoms): 7,028 s on 16 vCPUs (AMD EPYC).", "rev-vdW-DF2 relaxation of a clean slab, 2 runs (96 atoms): 578 to 790 s each on 16 vCPUs (AMD EPYC).", "search for sites and paths on the learned potential PET-MAD-S v1.6.0 (97 atoms): 651 s on 8 vCPUs (Intel Xeon).", "rev-vdW-DF2 single points that steer the search in the DFT code, 16 runs (97 atoms): 104 to 825 s each on 16 vCPUs (AMD EPYC, AMD EPYC 9755, Intel Xeon, Intel Xeon 6975P-C).", "search for sites and paths on the learned potential PET-MAD-S v1.6.0, corrected to the DFT points so far, 6 runs (97 atoms): 484 to 9,762 s each on 8 vCPUs (AMD EPYC).", "rev-vdW-DF2 points that settle a minimum, and its search for lower states, in the DFT code, 2 runs (97 atoms): 1,485 to 2,737 s each on 16 vCPUs (AMD EPYC, Intel Xeon).", "rev-vdW-DF2 points that settle a saddle, and its search for lower states, in the DFT code, 6 runs (97 atoms): 1,506 to 2,674 s each on 16 vCPUs (AMD EPYC, Intel Xeon, Intel Xeon 6975P-C).", "rev-vdW-DF2 single point of a clean slab, with the search for lower states, in the DFT code (96 atoms): 542 s on 16 vCPUs (AMD EPYC).", "rev-vdW-DF2 states of a free atom in the DFT code (1 atoms): 38 s on 8 vCPUs (AMD EPYC).", "rev-vdW-DF2 single points for the adatom's vibrations in the DFT code, 3 runs (97 atoms): 413 to 769 s each on 16 vCPUs (AMD EPYC, Intel Xeon).", "r²SCAN+rVV10 single point of a clean slab, with the search for lower states, in the DFT code (96 atoms): 89 s on one H100.", "r²SCAN+rVV10 states of a free atom in the DFT code (1 atoms): 51 s on 8 vCPUs (AMD EPYC).", "r²SCAN+rVV10 points that settle a saddle, and its search for lower states, in the DFT code, 7 runs (97 atoms): 4,979 to 30,122 s each on 32 vCPUs (AMD EPYC 9755, Intel Xeon, Intel Xeon 6975P-C).", "r²SCAN+rVV10 points that settle a minimum, and its search for lower states, in the DFT code, 5 runs (97 atoms): 3,145 to 9,435 s each on 32 vCPUs (AMD EPYC, AMD EPYC 9755, Intel Xeon, Intel Xeon 6975P-C).", "r²SCAN+rVV10 single points that steer the search in the DFT code, 42 runs (97 atoms): 1,360 to 10,016 s each on 32 vCPUs (AMD EPYC, AMD EPYC 9755, Intel Xeon, Intel Xeon 6975P-C).", "search for sites and paths on the learned potential PET-MAD-S v1.6.0, corrected to the DFT points so far, 3 runs (97 atoms): 6,404 to 8,059 s each on 16 vCPUs (AMD EPYC).", "r²SCAN+rVV10 points that settle a saddle, and its search for lower states, in the DFT code, 2 runs (97 atoms): 3,647 to 8,854 s each on 16 vCPUs (AMD EPYC, Intel Xeon).", "r²SCAN+rVV10 points that settle a minimum, and its search for lower states, in the DFT code, 2 runs (97 atoms): 8,092 to 15,175 s each on 16 vCPUs (AMD EPYC, Intel Xeon 6975P-C).", "r²SCAN+rVV10 single points that steer the search in the DFT code (97 atoms): 5,487 s on 16 vCPUs (Intel Xeon 6975P-C).", "RPBE relaxation of a clean slab, 2 runs (96 atoms): 728 to 980 s each on 16 vCPUs (AMD EPYC).", "RPBE single point of a clean slab, with the search for lower states, in the DFT code (96 atoms): 894 s on 16 vCPUs (AMD EPYC).", "RPBE states of a free atom in the DFT code (1 atoms): 24 s on 8 vCPUs (AMD EPYC).", "RPBE points that settle a saddle, and its search for lower states, in the DFT code, 3 runs (97 atoms): 626 to 5,880 s each on 16 vCPUs (AMD EPYC, Intel Xeon).", "RPBE points that settle a minimum, and its search for lower states, in the DFT code (97 atoms): 2,036 s on 32 vCPUs (AMD EPYC 9755).", "RPBE points that settle a minimum, and its search for lower states, in the DFT code (97 atoms): 1,935 s on 16 vCPUs (AMD EPYC).", "rev-vdW-DF2 points that settle a minimum, and its search for lower states, in the DFT code (97 atoms): 122 s on one H100.", "RPBE points that settle a minimum, and its search for lower states, in the DFT code (97 atoms): 137 s on one H100."]}